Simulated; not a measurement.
{"formula": "Ge4Se9", "space_group": "Pca2_1", "property": "point defect", "of": {"defect": "Se vacancy", "site": ["Se", "4a", 0.149, 0.2954, 0.0922]}, "method": {"name": "HSE06 supercell at one k-point, with the atoms relaxed from where r²SCAN+rVV10 left them after a search in PBEsol, and corrected for its size, with r²SCAN+rVV10's changes of energy in a larger supercell of 208 atoms", "program": "VASP 6.6.1, with our DFT code for the band gap and the permittivities, and pydefect 0.10.1 for the correction", "known_error": "Seven anion vacancies' levels were 0.5 eV from measured ones on average; those tests had no larger supercell and no relaxation in the hybrid."}, "notes": ["An element's sites are numbered in the order in which the structure lists them.", "The remaining notes are on the crystal's structure and ground state.", "The gap in r²SCAN+rVV10 is typically 20 to 30% too narrow, by our tests."], "caution": "Some of these results are doubtful; see the notes after them.", "structure": {"cell": {"a": 17.842, "b": 7.03, "c": 12.094}, "sites": [["Ge", "4a", 0.0418, 0.1752, 0], ["Ge", "4a", 0.145, 0.6793, 0.498], ["Ge", "4a", 0.1691, 0.8101, 0.9217], ["Ge", "4a", 0.2261, 0.308, 0.934], ["Se", "4a", 0.0082, 0.329, 0.8312], ["Se", "4a", 0.0436, 0.8386, 0.9793], ["Se", "4a", 0.0525, 0.7569, 0.6317], ["Se", "4a", 0.1093, 0.8286, 0.3295], ["Se", "4a", 0.149, 0.2954, 0.0922], ["Se", "4a", 0.1466, 0.341, 0.4809], ["Se", "4a", 0.1774, 0.5366, 0.8083], ["Se", "4a", 0.2157, 0.0538, 0.8058], ["Se", "4a", 0.2432, 0.7878, 0.0811]], "relaxed_in": "r²SCAN+rVV10", "starting_structure": "a measured one from the Crystallography Open Database"}, "values": {"host_band_gap_eV": 2.36, "stable_charges": [0, -1, -2], "further_charges_may_be_stable": true, "transition_levels": [{"charges": "0/-1", "above_valence_band_eV": 1.96, "below_conduction_band_eV": 0.39}, {"charges": "-1/-2", "above_valence_band_eV": 1.98, "below_conduction_band_eV": 0.37}], "capture_of_a_carrier": {"charge_before": -1, "captures": "hole", "zero_phonon_line_eV": 1.96, "relaxation_energy_eV": 0.71, "mean_phonon_energy_meV": 15, "huang_rhys_factor": 48.3, "classical_barrier_to_nonradiative_capture_eV": 0.55, "emission_peak_if_radiative_eV": 1.25, "emission_width_at_300_K_eV": 0.46}}, "ground_state": {"method": "r²SCAN+rVV10", "program": "our DFT code", "energy_above_hull_meV_per_atom": 6, "magnetic_order": "none"}, "notes_on_the_results": {"notes": ["Charges from +2 to −2 were calculated, in a supercell of 104 atoms whose images lie 14.0 Å apart. There, at one mean-value k-point, away from Γ, VASP relaxed 46 defect structures with PBEsol, and then, with r²SCAN+rVV10, the best at each charge that the defect held. A relaxation stops, often at its first step in the second functional, once it is predicted to gain under 4 meV more in the first or 8 meV in the second, and that gain is counted. One that runs out of steps may have up to 50 meV left. The size correction (after Kumagai and Oba) uses a static permittivity taken as 5.4 to 10.0 by axis. In our DFT code's perturbation theory with r²SCAN a polar vibration is too near zero in frequency to fix the permittivity, and that vibration is taken as real and very soft. Each of three sites of Se had its own search through the charges. The numbers here are for the site Se5, on which the defect costs least in r²SCAN+rVV10, to within 0.1 eV, in mid-gap. Of the nine sites that Se has, only three were calculated.", "VASP then relaxed the perfect cell and four of the defect's structures in HSE06, on the same lattice but without dispersion forces. The perfect cell's atoms moved by up to 0.04 Å, which gained 0.16 eV, and the defect's structures were given the same moves beforehand. The valence-band top is the perfect cell's highest level, moved by r²SCAN's step from its k-point to the true top. The gap of 2.36 eV is HSE06's by our DFT code on r²SCAN's structure, plus the 0.08 eV by which relaxing widened it at the cell's k-point.", "With r²SCAN+rVV10, VASP also relaxed the states that are stable or nearly so in a larger supercell, of 208 atoms whose images lie 18.5 Å apart, and corrected them likewise. That changed their energies by −0.04 eV at 0, −0.01 eV at −1 and −0.02 eV at −2. HSE06 wasn't run in that cell, and its energies at those charges are given the same changes.", "As the Fermi level rises through the gap, the defect's charge seems to go from 0 to −1, then −2. (0/−1) lies 1.96 eV above the valence-band top and 0.39 eV below the conduction-band bottom. (−1/−2) lies 1.98 eV above the valence-band top and 0.37 eV below the conduction-band bottom.", "Counting from the valence-band top, the study from r²SCAN+rVV10's energies, in HSE06's gap of 2.28 eV on r²SCAN's structure, has (0/−1) at 1.71 eV; (−1/−2) at 1.86 eV.", "At a charge of 0, its 2 nearest Ge (at first 2.35 Å away) move about 0.25 Å inwards. At a charge of −1, with one unpaired electron and 64% of the atoms' spin on one Se and two Ge, its 2 nearest Ge (at first 2.35 Å away) move about 0.3 Å inwards. At a charge of −2, its 2 nearest Ge (at first 2.35 Å away) move about 0.35 Å inwards.", "At a charge of +2 the run of a structure that isn't among the stable ones in r²SCAN didn't finish soundly, and is left out.", "The defect's own relaxation in HSE06 gained 0.02 eV at 0, 0.02 eV at −1 and 0.03 eV at −2.", "At a charge of −1 the defect can capture a hole from the valence-band top, which frees 1.96 eV. The atoms then move, by 12.5 amu^½ Å in mass-weighted distance, and give 0.71 eV to phonons, so the emission peaks at 1.25 eV. Of that relaxation, 0.05 eV is the correction for the cell's size, mostly for the ions' polarisation beyond it. The motion and its forces are only those within the cell. By the forces that set off that motion, the phonons' mean energy is 15 meV, and so the Huang–Rhys factor is 48. That makes the band 0.24 eV wide at half its height in the cold, and 0.46 eV at 300 K. The two states' parabolas cross 0.55 eV up, which is the classical barrier to capture without light. Any error in HSE06's gap passes into these energies. Stiff modes rule the phonons' mean energy, so the Huang–Rhys factor is a lower bound. In our one test, HSE06 put the emission of C in GaN 0.6 eV too low.", "The levels on the other sites are only for information, and are from r²SCAN+rVV10's energies in the first supercell, counted from HSE06's valence-band top. On Se6 it costs 0.14 eV more in mid-gap, and has (+2/0) at 0.19 eV; (0/−1) at 1.64 eV; (−1/−2) at 1.83 eV. On Se7 it costs 0.34 eV more in mid-gap, and has (+2/0) at 0.34 eV; (0/−1) at 1.46 eV; (−1/−2) at 1.94 eV. Another site is within 0.1 eV of the cheapest somewhere in the gap, and its donor level may differ from the reported site's by over 0.25 eV, so the real crystal may have both sites' levels.", "The study in r²SCAN has these doubts, which the hybrid hasn't tested. A separate search, for the crystal's doping limits or its neutral vacancies, which our DFT code relaxed from a learned potential's guesses, found this defect lower without the larger supercell, with a formation energy at the valence-band top of 0.90 eV at a charge of +2 and 0.66 eV at 0, though perhaps on another site. So a stable charge or a level may be missing or wrong here.", "The charge −1 is stable by only 0.01 eV, which is within this method's error, so it may not be stable at all."]}, "run_times": {"this_property": ["Our DFT code, r²SCAN single point (52 atoms, 8 k-points): 72 s on 4 vCPUs (AMD EPYC).", "Our DFT code, r²SCAN single point (52 atoms, 36 k-points): 72 s on 16 vCPUs (AMD EPYC).", "Our DFT code, r²SCAN single point with band energies, 3 runs (52 atoms): from 37 s (8 k-points, bands at 4 k-points) to 88 s (8 k-points, bands at 27 k-points) on 16 vCPUs (AMD EPYC), summing to 2.9 min.", "Our DFT code, HSE06 single point (52 atoms, 4 k-points): 8.1 min on 32 vCPUs (AMD EPYC).", "Our DFT code, r²SCAN DFPT Γ-point phonons, permittivity and Born charges with their ground state (52 atoms, 12 k-points, further k-points of its own for the field's response): 16 min on 16 vCPUs (AMD EPYC).", "pydefect, finite-size charge corrections, 53 runs: 2 to 4 s each on 4 vCPUs, summing to 2.3 min.", "Its runs, timed or not, include those on the perfect crystal, and the semilocal search for the defect's structures."]}}